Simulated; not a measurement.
{"subject": "Diffusion of one Ti adatom on Cu(110) under 1.5% of biaxial compression", "series": ["Adatoms on Cu(110) under 1.5% of biaxial compression, in which the adatom changes", "Ti adatoms on Cu(110), under strain, in which the biaxial strain changes"], "substrate": "The cell has Cu₈₄ and one adatom, in 9.92 × 10.52 Å at 90°, and is 23.1 Å high. It was cut from the fcc crystal (a = 3.561 Å in r²SCAN+rVV10), with close-packed rows along x, and its lowest 36 atoms are held. The clean slab was relaxed in each semilocal method, also from one random shake, which found nothing lower by over 0.02 eV. No other reconstruction was tried, whatever the real face does.", "method": {"r²SCAN+rVV10": "Plane-wave PAW in the DFT code, with a cutoff of 450 eV (the middle of a smooth one), 3 × 3 k-points centred on Γ, Gaussian smearing of 0.15 eV extrapolated to zero, and a dipole correction. Spin is collinear, with a free moment. Each site and saddle is converged to 0.03 eV/Å on DFT's own forces, and each saddle's DFT curvature along its path is negative or nearly zero, unless a doubt says otherwise. Forces had an SCF tolerance of 1e-6 eV an atom, which is looser than the default. Each energy had the default, and the program's search for lower electronic states.", "PBEsol": "Converged in the same way at its own lattice constant (+0.1%), with a cutoff of 420 eV. Its points began at r²SCAN+rVV10's, and it had no search of its own for other sites or paths.", "RPBE": "Converged in the same way at its own lattice constant (+3.2%), with a cutoff of 420 eV. Its points began at r²SCAN+rVV10's, and it had no search of its own for other sites or paths.", "search": "The learned potential PET-MAD-S v1.6.0 and then PET-OMat-S v1.0.0, corrected to this case's 25 r²SCAN+rVV10 points, proposed the structures. From 6 unlike places it found 2 sites and traced 4 paths between sites, and 3 exchanges with one surface atom, of which DFT followed the lowest if it came within about 0.6 eV of the hops. Every energy here is DFT's, but which sites a saddle joins, and the stability of each point in other directions, rest on that corrected potential.", "left_out": "The energies have no zero-point or thermal part, and no spin–orbit coupling. The cell is neutral, and the surface has no defects but those named."}, "known_errors": ["No measurement on a strained, capped, alloyed or partly covered metal was compared. Against 87 measured barriers on flat faces, mostly of metals, r²SCAN+rVV10's median error is 26% (0.08 eV), more often too high than too low, which misses our mark of 20%. Between cases that share an adatom or a substrate and differ by over 0.1 eV, it has the right order in 169 of 186 pairs, with a mean error of 47% of the mean difference. The measurements have errors too, and those of different laboratories sometimes differ severalfold. On the 67 that all three have, the median errors are 25% in r²SCAN+rVV10, 26% in PBEsol and 19% in RPBE.", "Against 26 measured adsorption energies of metal atoms, nearly all on metals, r²SCAN+rVV10's median error is 26% (0.53 eV; always guessing the measured median gives 15%), and it binds too strongly in 21. That misses our mark of 10%.", "A harder search from other starts, begun on another potential, was made for 24 random cases of this sort. It changed none of 31 barriers by over 0.03 eV, and 2 more had a value in only one of the searches. Rearranged structures are only met by chance, and it met one over 0.1 eV below the usual search's lowest in 1 of those cases. In one its lowest site was 1.6 eV (20%) higher.", "In 15 random cases on flat metals, two more layers with a finer k-mesh and more vacuum changed barriers by a mean of 0.01 eV (2% of their mean size) and at most 0.03 eV, and adsorption energies by a mean of 0.04 eV (1% or less of their mean size) and at most 0.14 eV. In 1 case the larger cell gave no barrier. In one more the two cells' lowest sites were unlike structures, 2.8 eV apart.", "In 11 random cases on flat metals, a wider cell changed barriers by a mean of 0.01 eV (3% of their mean size) and at most 0.07 eV, and adsorption energies by a mean of 0.04 eV (1% of their mean size) and at most 0.11 eV. In one more the two cells' lowest sites were unlike structures, 1.1 eV apart."], "meanings": "An adsorption energy is from the clean slab and the free atom, and is negative where the atom binds. A barrier for hopping is the highest saddle on the lowest route that was found from the adatom's lowest site to a copy of it, less that site's energy. A structure counts as rearranged, and not as a site, if an atom of the slab has left its place, or if the adatom lies over 2 Å below where it would touch the slab from above (by covalent radii). In an exchange the adatom takes a surface atom's place, and that atom becomes the adatom. Its barrier also counts from the lowest site.", "energies_eV": {"barrier for hopping, in the easiest direction": {"r²SCAN+rVV10": 0.211, "PBEsol": 0.13, "RPBE": 0.154}, "barrier for hopping, in any other direction": {"r²SCAN+rVV10": 1.456, "PBEsol": 1.734, "RPBE": 1.458}, "barrier for exchange with a surface atom": {"r²SCAN+rVV10": 0.249, "PBEsol": 0.134, "RPBE": 0.147}, "adsorption energy": {"r²SCAN+rVV10": -3.909, "PBEsol": -4.612, "RPBE": -3.566}}, "agreement_between_methods": ["The barrier for hopping spans 0.081 eV among these 3 methods, or 49% of their mean size.", "The adsorption energy spans 1.046 eV among these 3 methods, or 26% of their mean size.", "Of the easiest hop and exchange, the easiest hop is lower in r²SCAN+rVV10, while the two lie within 0.02 eV in PBEsol and RPBE.", "They agree on the sign of each energy that more than one of them gives."], "rates_per_second": {"about": "At 25, 100, 250 and 400 °C, for crossing one copy of that saddle from the site that its barrier counts from, by transition-state theory with no tunnelling or recrossing. Every method takes r²SCAN+rVV10's prefactors, which treat the adatom alone, on a held slab, as a quantum harmonic oscillator. The prefactors haven't been checked against measurements, and an error of 0.1 eV in a barrier changes a rate 49-fold at 25 °C and 5.6-fold at 400 °C.", "hopping, in the easiest direction": {"prefactor": "2.7e12, 2.7e12, 2.7e12, 2.7e12 (from vibrations of 3.0, 5.2 and 5.8 THz at the site, and 5.5 and 6.0 THz across the saddle)", "note": "The barrier is under 3 kT from 250 °C in PBEsol, and from 400 °C in RPBE. The motion is then no longer by separate hops, and the rate is only a scale.", "r²SCAN+rVV10": "7.4e8, 3.9e9, 2.5e10, 7.2e10", "PBEsol": "1.7e10, 4.8e10, 1.5e11, 2.9e11", "RPBE": "6.8e9, 2.3e10, 9.0e10, 1.9e11", "fastest_over_slowest": "23, 12, 6, 4"}, "hopping, in any other direction": {"prefactor": "5.6e12, 5.6e12, 5.5e12, 5.5e12 (from vibrations of 3.0, 5.2 and 5.8 THz at the site, and 2.9 and 5.6 THz across the saddle)", "r²SCAN+rVV10": "1.4e-12, 1.2e-7, 5.2e-2, 6.9e1", "PBEsol": "2.8e-17, 2.1e-11, 1.1e-4, 5.7e-1", "RPBE": "1.3e-12, 1.1e-7, 5.0e-2, 6.7e1", "fastest_over_slowest": "5.0e4, 5.7e3, 4.8e2, 1.2e2"}, "exchange with a surface atom": {"prefactor": "2.7e12, 2.7e12, 2.7e12, 2.7e12 (assumed to be that for hopping in the easiest direction, so these rates may be tenfold off or more)", "note": "The barrier is under 3 kT from 250 °C in PBEsol, and from 400 °C in RPBE. The motion is then no longer by separate hops, and the rate is only a scale.", "r²SCAN+rVV10": "1.7e8, 1.2e9, 1.1e10, 3.7e10", "PBEsol": "1.5e10, 4.2e10, 1.4e11, 2.7e11", "RPBE": "9.0e9, 2.8e10, 1.0e11, 2.2e11", "fastest_over_slowest": "88, 36, 13, 7.3"}}, "routes_in_r²SCAN+rVV10": {"barrier for hopping, in the easiest direction": "The route runs along the close-packed rows. On the corrected potential the route has 1 move, of 2.5 Å, and advances by (2.5, 0.0) Å.", "barrier for hopping, in any other direction": "The route runs across the close-packed rows. On the corrected potential the route has 3 moves, of 1.3, 2.7 and 1.3 Å, and advances by (0.0, -3.5) Å.", "barrier for exchange with a surface atom": "On the corrected potential the Cu atom that is pushed out ends 4.5 Å from where the adatom was, across the close-packed rows."}, "sites_and_saddles_in_r²SCAN+rVV10": {"lowest site": {"place": "a hollow of the trough", "nearest_neighbours_A": "1 Cu at 2.51, 2 Cu at 2.56, 2 Cu at 2.57", "height_over_the_clean_slab's_outermost_atom_A": 1.3, "most_displaced_atom_of_the_slab": "Cu, by 0.09 Å", "adatom's_Bader_charge_e": 1.05, "adatom's_Hirshfeld_moment_muB": 1.62, "cell's_moment_muB": 1.91, "change_in_the_work_function_eV": -0.58, "atoms_around_the_adatom_A": "Ti 0.00 0.00 0.00; Cu 0.00 0.00 -2.51; Cu -1.24 1.84 -1.28; Cu -1.24 -1.84 -1.28; Cu 1.24 1.84 -1.28; Cu 1.24 -1.84 -1.28; Cu -2.46 0.00 -2.39; Cu 2.47 0.00 -2.39"}, "saddle of the hop in the easiest direction": {"energy_over_the_lowest_site_eV": 0.211, "place": "a long bridge, in the trough", "nearest_neighbours_A": "2 Cu at 2.39, 1 Cu at 2.66, 1 Cu at 2.67", "height_over_the_clean_slab's_outermost_atom_A": 1.26, "most_displaced_atom_of_the_slab": "Cu, by 0.28 Å", "adatom's_Bader_charge_e": 1.05, "adatom's_Hirshfeld_moment_muB": 1.59, "cell's_moment_muB": 1.66, "change_in_the_work_function_eV": -0.58, "adatom's_rough_share_of_the_motion_along_the_path": 0.88, "atoms_around_the_adatom_A": "Ti 0.00 0.00 0.00; Cu 0.01 -2.03 -1.26; Cu 0.01 2.03 -1.26; Cu -1.21 0.00 -2.37; Cu 1.22 0.00 -2.37; Cu -2.42 -1.75 -1.21; Cu -2.42 1.75 -1.21; Cu 2.44 -1.75 -1.21; Cu 2.44 1.75 -1.21; Cu 0.01 -1.76 -3.74; Cu 0.01 1.76 -3.74"}, "saddle of the hop in another direction": {"energy_over_the_lowest_site_eV": 1.456, "place": "a short bridge, on a row", "nearest_neighbours_A": "1 Cu at 2.41, 1 Cu at 2.42", "height_over_the_clean_slab's_outermost_atom_A": 1.99, "most_displaced_atom_of_the_slab": "Cu, by 0.08 Å", "adatom's_Bader_charge_e": 0.76, "adatom's_Hirshfeld_moment_muB": 2.28, "cell's_moment_muB": 2.71, "change_in_the_work_function_eV": -0.75, "adatom's_rough_share_of_the_motion_along_the_path": 0.93, "atoms_around_the_adatom_A": "Ti 0.00 0.00 0.00; Cu 1.29 0.01 -2.04; Cu -1.30 0.01 -2.04; Cu -0.01 -1.75 -3.15; Cu -0.01 1.76 -3.15; Cu 1.23 -3.49 -1.97; Cu -1.25 -3.49 -1.97; Cu 1.23 3.50 -1.97; Cu 3.72 0.01 -1.97; Cu -1.25 3.50 -1.97; Cu -3.73 0.01 -1.97"}, "saddle of the exchange": {"energy_over_the_lowest_site_eV": 0.249, "nearest_neighbours_A": "1 Cu at 2.41, 1 Cu at 2.42, 1 Cu at 2.57, 1 Cu at 2.62", "height_over_the_clean_slab's_outermost_atom_A": 1.15, "most_displaced_atom_of_the_slab": "Cu, by 0.68 Å", "adatom's_Bader_charge_e": 1.08, "adatom's_Hirshfeld_moment_muB": 1.55, "cell's_moment_muB": 1.85, "change_in_the_work_function_eV": -0.42, "adatom's_rough_share_of_the_motion_along_the_path": 0.19, "atoms_around_the_adatom_A": "Ti 0.00 0.00 0.00; Cu -0.10 -2.24 -0.89; Cu -0.10 2.13 -1.16; Cu 1.12 0.14 -2.30; Cu -1.31 0.14 -2.26; Cu 2.29 -1.61 -1.09; Cu -2.48 -1.62 -1.09; Cu 2.33 1.88 -1.10; Cu -2.53 1.90 -1.10; Cu -0.10 -1.62 -3.58; Cu -0.10 1.91 -3.63"}, "end of the exchange": {"nearest_neighbours_A": "1 Cu at 2.55, 1 Cu at 2.56, 1 Cu at 2.57, 1 Cu at 2.58, 1 Cu at 2.59, 1 Cu at 2.64, 1 Cu at 2.69, 1 Cu at 2.75", "height_over_the_clean_slab's_outermost_atom_A": 0.3, "most_displaced_atom_of_the_slab": "Cu, by 2.63 Å, with its neighbours 1 Cu at 2.38, 1 Cu at 2.39, 1 Cu at 2.40, 1 Cu at 2.53, 1 Ti at 2.59 Å", "place": "in the place of the atom that it pushed out", "adatom's_Bader_charge_e": 1.26, "adatom's_Hirshfeld_moment_muB": 1.18, "cell's_moment_muB": 1.43, "change_in_the_work_function_eV": -0.15, "atoms_around_the_adatom_A": "Ti 0.00 0.00 0.00; Cu 2.53 -0.09 -0.34; Cu 1.24 1.66 -1.50; Cu -2.56 -0.01 -0.29; Cu -1.27 1.67 -1.51; Cu -1.57 -1.87 0.87; Cu 1.23 -1.83 -1.46; Cu -1.26 -1.84 -1.50; Cu -0.02 -0.09 -2.75; Cu -0.02 3.36 -0.30; Cu -0.05 -3.56 -0.24; Cu 2.47 -0.10 -2.80; Cu -2.50 -0.09 -2.78; Cu 2.45 3.40 -0.30"}}, "clean_surface": {"work_function_eV": {"r²SCAN+rVV10": 4.38, "PBEsol": 4.43, "RPBE": 4.14}, "top_layer's_d_band_centre_from_the_Fermi_level_eV": {"r²SCAN+rVV10": {"Cu": -2.48}}}, "free_atom": {"moment_muB": {"r²SCAN+rVV10": 4.0, "PBEsol": 4.0, "RPBE": 3.7}, "note": "Each is that method's lowest state, while the real atom has 2 unpaired electrons (by ASE's table)."}, "run_times": ["r²SCAN+rVV10 relaxation of a bulk metal in the DFT code (1 atoms): 8 s on 8 vCPUs (AMD EPYC).", "r²SCAN+rVV10 relaxation of a clean slab (84 atoms): 403 s on 16 vCPUs (AMD EPYC).", "search for sites and paths on the learned potential PET-MAD-S v1.6.0 (85 atoms): 181 s on 8 vCPUs (Intel Xeon).", "r²SCAN+rVV10 single points that steer the search in the DFT code, 5 runs (85 atoms): 17 to 29 s each on one H100.", "search for sites and paths on the learned potential PET-OMat-S v1.0.0, corrected to the DFT points so far, 3 runs (85 atoms): 206 to 280 s each on 8 vCPUs (AMD EPYC, Intel Xeon).", "r²SCAN+rVV10 points that settle a minimum, and its search for lower states, in the DFT code, 2 runs (85 atoms): 42 to 49 s each on one H100.", "r²SCAN+rVV10 points that settle a saddle, and its search for lower states, in the DFT code, 4 runs (85 atoms): 56 to 84 s each on one H100.", "r²SCAN+rVV10 single point of a clean slab, with the search for lower states, in the DFT code (84 atoms): 498 s on 16 vCPUs (AMD EPYC).", "r²SCAN+rVV10 states of a free atom in the DFT code (1 atoms): 146 s on 8 vCPUs (AMD EPYC).", "r²SCAN+rVV10 single points for the adatom's vibrations in the DFT code, 3 runs (85 atoms): 46 to 70 s each on one H100.", "PBEsol relaxation of a bulk metal in the DFT code (1 atoms): 7 s on 8 vCPUs (AMD EPYC).", "PBEsol relaxation of a clean slab, 2 runs (84 atoms): 37 to 321 s each on 16 vCPUs (AMD EPYC).", "PBEsol single point of a clean slab, with the search for lower states, in the DFT code (84 atoms): 442 s on 16 vCPUs (Intel Xeon).", "PBEsol states of a free atom in the DFT code (1 atoms): 24 s on 8 vCPUs (AMD EPYC).", "PBEsol points that settle a minimum, and its search for lower states, in the DFT code (85 atoms): 67 s on one H100.", "PBEsol points that settle a saddle, and its search for lower states, in the DFT code, 4 runs (85 atoms): 39 to 69 s each on one H100.", "RPBE relaxation of a bulk metal in the DFT code (1 atoms): 6 s on 8 vCPUs (AMD EPYC).", "RPBE relaxation of a clean slab, 2 runs (84 atoms): 31 to 713 s each on 16 vCPUs (AMD EPYC, Intel Xeon).", "RPBE single point of a clean slab, with the search for lower states, in the DFT code (84 atoms): 441 s on 16 vCPUs (Intel Xeon).", "RPBE states of a free atom in the DFT code (1 atoms): 65 s on 8 vCPUs (AMD EPYC).", "RPBE points that settle a minimum, and its search for lower states, in the DFT code (85 atoms): 37 s on one H100.", "RPBE points that settle a saddle, and its search for lower states, in the DFT code, 4 runs (85 atoms): 47 to 87 s each on one H100."]}